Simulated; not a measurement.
{"formula": "Fr2NbCl6", "space_group": "Fm-3m", "property": "refractive index and optical absorption", "method": {"name": "r²SCAN+rVV10 by independent particles, moved to HSE06's gap, without excitons, local fields, phonons or spin–orbit coupling", "program": "dft", "known_error": "We have no test on magnets, and in our tests on 54 other crystals with direct gaps over 1.2 eV, it missed the refractive index measured below the gap by 3% on average."}, "notes": ["Spin–orbit coupling, which is left out, may change the gap and this spectrum.", "The onsets share the error of HSE06's gap. In our one test on a magnet of a 4d or 5d metal HSE06's gap was about 2 eV wider than the measured one, and in 44 magnetic insulators of 3d metals it missed by 0.7 eV on average.", "Coordinates of k are in the reciprocal axes of the conventional cell.", "The remaining notes are on the crystal's structure and ground state.", "Nearly all the compounds of Fr from which the hull is built are copies of like elements' compounds, so a missing competing phase is likelier than usual.", "Without a U, the gap in r²SCAN+rVV10 of a compound with moments on an open d shell can be several times too narrow.", "r²SCAN+rVV10 can choose the wrong magnetic order, or give one to a crystal that really has none."], "caution": "Some of these results are doubtful; see the notes after them.", "values": {"refractive_index_at_long_wavelengths": 1.9, "electronic_permittivity": 3.61, "refractive_index_at_589_nm": 1.68, "abbe_number": null, "onset_of_direct_absorption_at_1_per_μm_eV": 1.7, "onset_above_band_gap_eV": 0.05, "onset_of_direct_absorption_at_10_per_μm_eV": 1.7, "direct_absorption_at_589_nm_per_μm": 0, "efficiency_of_an_ideal_solar_cell_0.5_μm_thick_by_direct_absorption_percent": 8.0}, "structure": {"cell": {"a": 10.376}, "sites": [["Fr", "8c", 0.25, 0.25, 0.25], ["Nb", "4a", 0, 0, 0], ["Cl", "24e", 0.234, 0, 0]], "relaxed_in": "r²SCAN+rVV10", "starting_structure": "a guess, made by putting other elements into another crystal's structure, with its cell estimated from like compounds, by learned potentials and a fit to DFT's volumes"}, "ground_state": {"method": "r²SCAN+rVV10", "program": "dft", "energy_above_hull_meV_per_atom": 0, "magnetic_order": "ferromagnetic"}, "notes_on_the_results": {"notes": ["Every transition is moved up by 1.18 eV, which makes the least direct gap 1.70 eV, as in HSE06. The band gap in HSE06 is 1.65 eV, and without phonons nothing is absorbed between the two.", "The transition across r²SCAN+rVV10's least direct gap, at a point near k = (0.61, 0.27, 0.27), is weak: its Kane energy 2|p|²/m is 0.04 eV, as a mean over polarisations. No transition at that point up to 3.0 eV higher has a mean Kane energy of 1 eV. But absorption is strong just above that gap, so the transition across the least direct gap doesn't describe the edge.", "Up to 9 eV, the mean ε₂, smoothed by 0.1 eV, has 5 peaks, of which the lowest in energy and the most prominent are 2.8 at 1.8 eV, 3.8 at 5.0 eV, 1.3 at 6.3 eV and 3.1 at 7.6 eV.", "The mean index rises by 0.6398 from 656 to 486 nm, for an Abbe number of 1.1, which doesn't count, since the crystal absorbs at or near those wavelengths.", "Sunlight (AM1.5G) offers 24.0 mA/cm² above the band gap of 1.65 eV, of which a film 500 nm thick on a mirror, with no reflection at its front, absorbs 6.6. With only the radiative loss of a perfect absorber with that gap, a film's efficiency would be 8.0%. That is as uncertain as the absorption near the edge.", "The shift exceeds the gap that it corrects, so the strength of the absorption near the edge is uncertain. Where that absorption is strong, the index is uncertain too, even at long wavelengths. In a magnet one shift for all transitions is crude, and those within an ion's own shell, which colour many such crystals, are missing. Its magnetic order, with its orbitals, has less symmetry than the given structure, and so adds to any difference between polarisations. Domains, or warmth, would average that part out.", "The order of its spins splits polarisations that the given structure makes alike, so the spread of the onsets is unsure, and the birefringence may owe something to that order.", "The remaining notes are on the crystal's structure and ground state.", "A distortion to a lower symmetry strains the crystal by up to 0.5% and shifts atoms by up to 0.02 Å, which is averaged out in the structure that is given."]}, "run_times": {"this_property": ["HSE06 single point with band energies (9 atoms, 3×3×3 k-mesh, bands at 5 k-points, spin-polarised): 14 s on 16 vCPUs (AMD EPYC).", "r²SCAN+rVV10 single point with independent-particle optics, 2 runs (9 atoms, 5×5×5 k-mesh, spin-polarised): 80 s (1 k-point for the optics, 20 empty bands) and 11 min (54 empty bands, k·p interpolation between the k-points) on 4 vCPUs (Intel Xeon).", "Together these used 53 vCPU-minutes."]}}